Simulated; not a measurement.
{"formula": "RbBr", "space_group": "Fm-3m", "property": "sound speeds, the Debye temperature, and rough estimates of the thermal conductivity", "method": {"name": "Christoffel's equation for sound, starting from the crystal as relaxed in rVV10", "program": "VASP 6.6.1", "run_in": "rVV10", "by_quantity": ["Debye temperature, longitudinal speed of sound, transverse speed of sound: rVV10, from the elastic constants"], "in_general": "The elastic constants, from strained cells in the ground state's own method, give the speeds and the Debye temperature. Cahill's model gives the conductivity of a glass, and Slack's formula a rough one for the crystal, with no scattering calculated and the anharmonicity guessed from Poisson's ratio. In our test on 51 measured crystals, with r²SCAN's elastic constants, Slack's was typically off by a factor of 2.6, either way. The ground state's own program gives the stresses. Our own scripts fit the elastic constants to them, and apply the published formulas."}, "values": {"longitudinal_sound_speed_of_a_polycrystal_in_km/s": 2.76, "shear_sound_speed_of_a_polycrystal_in_km/s": 1.47, "Debye_mean_of_the_sound_speeds_in_km/s": 1.51, "highest_sound_speed_in_any_direction_in_km/s": 3.48, "lowest_sound_speed_in_any_direction_in_km/s": 1.01, "acoustic_impedance_of_a_polycrystal_in_MRayl": 9.4, "Debye_temperature_from_the_elastic_constants_in_K": 131, "least_lattice_thermal_conductivity_at_300_K_by_Cahill's_model_in_W/(m_K)": 0.27, "lattice_thermal_conductivity_at_300_K_by_Slack's_formula_in_W/(m_K)": 1.3}, "structure": {"cell": {"a": 6.861}, "sites": [["Rb", "4a", 0, 0, 0], ["Br", "4b", 0.5, 0.5, 0.5]], "relaxed_in": "rVV10", "starting_structure": "a measured one from the Crystallography Open Database"}, "notes_on_the_results": {"notes": ["Sound, from the elastic constants by VASP's rVV10: in a polycrystal 2.76 km/s lengthwise and 1.47 in shear, from a bulk modulus of 16.1 GPa, a shear modulus of 7.4 GPa and a density of 3.40 g/cm³. Its acoustic impedance is 9.4 MRayl.", "The three waves' speeds in km/s are 3.48, 1.01 and 1.01 along a. Over all directions they range from 1.01 to 3.48.", "Debye temperature: 131 K, from a mean speed of 1.51 km/s, which is over the single crystal's directions and weights the slowest waves most.", "Cahill's model gives 0.27 W/(m K) at 300 K for the conductivity that its lattice would have as a glass, which is roughly the least that it could have.", "Slack's formula gives 1.3 W/(m K) at 300 K, for 2 atoms in the primitive cell and a Grüneisen parameter of 1.79, which is only guessed from Poisson's ratio, 0.30. No scattering of phonons was calculated."]}, "run_times": {"this_calculation": ["The learned potential PET-OMat, finite-difference Hessian to precondition DFT's relaxation, 2 runs (2 atoms): 1 s each on 4 vCPUs.", "VASP, rVV10 relaxation in a fixed cell for the elastic constants, 2 runs (2 atoms, 6×6×6 k-mesh, 1 step): 16 to 25 s each on 16 vCPUs.", "Together these used 11 vCPU-minutes."]}}